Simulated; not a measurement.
{"formula": "Sr6Sn2NSe", "space_group": "Fm-3m", "property": "orbital make-up of the electronic states", "method": {"name": "r²SCAN+rVV10, with Löwdin's projections of the states", "program": "our DFT code", "known_error": "In our tests on 61 crystals, our DFT code and VASP agreed within 0.05 eV on a centre and 1 point on a share nine times in ten, but another choice of orbitals often changes a share by 10 to 60% of itself, and typically moves a centre by 0.1 eV, or by 0.3 for an early metal's d and 0.7 for a metal's p."}, "notes": ["Our DFT code projects the states on free atoms' orbitals, made orthogonal by Löwdin's method, and our own script averages over energy, so counts and shares are approximate.", "A shell's centre is the mean energy of the middle 80% of its filled states, over all its element's atoms, and its marks are the means around their 10% and 90% points. Its count includes its share of the bonds, so a formally empty shell has one too.", "What a shell has below the lowest energy that is counted, as in the 2s bands of N, O and F, is left out, so its count can be short.", "Energies are from the Fermi level, and states are counted down to −12 eV, or −17 for Sn 5s. A shell may have gaps between its marks, so its centre is a mean and needn't be a level. Weight in a distant band can pull a mark far out, and the centre too.", "Densities of states are of both spins, and are converged to about 5%, except beside narrow peaks and in dips. Those at the Fermi level are averaged over about 0.1 eV, so beside a steep edge they take in its tail.", "The rest of the states lies in shells that aren't named, such as most elements' outer s, or in no orbital, as between the atoms. Most metals' empty p shells aren't projected on, so their neighbours' counts and shares take in part of that weight.", "The empty d shell of Sr is projected on for the shares, and not for the counts.", "The d shell of Sr is wide enough to take in part of the neighbours' states, so its weight at the Fermi level can be too high.", "These states are calculated without spin–orbit coupling, which would split Se 4p and Sn 5p."], "structure": {"cell": {"a": 10.941}, "sites": [["Sr", "24e", 0.2328, 0, 0], ["Sn", "8c", 0.25, 0.25, 0.25], ["N", "4a", 0, 0, 0], ["Se", "4b", 0.5, 0.5, 0.5]], "relaxed_in": "r²SCAN+rVV10", "starting_structure": "a calculated one from the Alexandria database"}, "values": {"filled_shells": {"Sn 5s": {"electrons_per_atom": 1.8, "centre_eV": -6.03, "lower_mark_eV": -6.2, "upper_mark_eV": -5.5}, "Sn 5p": {"electrons_per_atom": 4.1, "centre_eV": -0.57, "lower_mark_eV": -1.3, "upper_mark_eV": -0.1}, "N 2p": {"electrons_per_atom": 4.9, "centre_eV": -1.62, "lower_mark_eV": -2.2, "upper_mark_eV": -1.2}, "Se 4p": {"electrons_per_atom": 5.4, "centre_eV": -3.33, "lower_mark_eV": -3.6, "upper_mark_eV": -2.0}}, "states_at_the_fermi_level_per_eV_per_atom": 0.62, "mean_states_per_eV_per_atom_in_ranges_from_the_fermi_level": {"−1.5 to 0 eV": 0.81, "−0.3 to 0 eV": 1.05, "0 to 0.3 eV": 0.28, "0 to 1.5 eV": 0.082}, "shares_at_the_fermi_level_percent": {"Sn 5p": 57, "Sr 4d": 38, "Se 4p": 1, "N 2p": 1, "the rest": 3}, "states_at_the_fermi_level_per_eV_per_atom_of_its_element": {"Sr 4d": 0.39, "Sn 5s": 0.006, "Sn 5p": 1.77, "N 2p": 0.04, "Se 4p": 0.041}}, "ground_state": {"method": "r²SCAN+rVV10", "program": "our DFT code", "energy_above_hull_meV_per_atom": 91, "magnetic_order": "none"}, "notes_on_the_results": {"notes": ["Within 1.5 eV of the Fermi level the density of states, per eV and atom and averaged over about 0.1 eV, is highest (1.13) at the lower end of that range. Unaveraged, it is under 0.002, as in a gap or a very light band, from about +0.64 to +1.09 eV."]}, "run_times": {"this_property": ["Our DFT code, r²SCAN+rVV10 single point with density of states, 2 runs (10 atoms, 6×6×6 k-mesh, 11×11×11 k-mesh for the density of states): 26 to 29 s each on 16 vCPUs (Intel Xeon).", "Of these, the runs added for the analysis of the shells (methods run: r²SCAN+rVV10) used 6.9 vCPU-minutes.", "Of these, the runs added for the analysis of the Fermi level (methods run: r²SCAN+rVV10) used 7.7 vCPU-minutes.", "A calculation may also rest on runs that weren't added for it."]}}